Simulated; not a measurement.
{"formula": "Ti6CSe2", "space_group": "C2/m", "property": "relaxed structure and formation energy", "method": {"name": "r²SCAN", "program": "dft", "known_error": "On compounds other than oxides and halides in our tests, it missed measured formation enthalpies by 0.06 eV per atom and volumes by 1.6% on average. Its competing phases and elements may have used any of our builds. Put on one zero, their energies agreed within 0.13 meV per atom in nine of ten, but about one magnetic run in fifty ended in another state."}, "notes": ["A learned potential took the relaxation's first steps, and DFT finished it. No distortion of lower symmetry was looked for, except any that an order of spins or orbitals brings, so the crystal may be unstable against one.", "The hull is built from a list of measured and predicted phases of these elements, in the same method. Most of those were relaxed by a learned potential and then loosely by DFT, which in a few left the potential's cell as it was.", "In our tests the cohesive energies of 22 transition metals missed by 0.4 eV per atom on average, and a compound carries its elements' errors in proportion.", "The states at the Fermi level are averaged over about 0.1 eV.", "A label such as Ti1 counts that element's sites, in the structure's order.", "The formation energy is relative to ω-Ti (lower in r²SCAN than its usual form), graphite and trigonal Se.", "Our list of phases has no other structure of this formula, so none was compared."], "values": {"formation_energy_eV_per_atom": -0.865, "energy_above_hull_meV_per_atom": 13, "cohesive_energy_eV_per_atom": 5.4, "band_gap_eV": 0.0, "states_at_fermi_level_per_eV_per_atom": 0.65, "unenhanced_sommerfeld_coefficient_mJ_per_K2_per_mol_of_atoms": 1.53, "density_g_per_cm3": 5.69, "volume_Å3_per_atom": 14.82, "magnetic_order": "none", "dimensions_of_bonding": 3, "is_polar": false, "nearest_neighbours_Å": {"Ti–C": 2.13, "Ti–Se": 2.55}, "neighbours": {"Ti1": "1 C at 2.13 Å, 3 Se (2 at 2.65 and 1 at 3.04 Å) and 10 Ti at 2.89 to 3.30 Å", "Ti2": "3 Se (2 at 2.55 and 1 at 2.65 Å) and 10 Ti at 2.89 to 3.30 Å", "Ti3": "2 C at 2.14 Å (101° apart), 3 Se (2 at 2.62 and 1 at 2.64 Å) and 10 Ti at 2.74 to 3.30 Å", "C": "6 Ti (2 at 2.13 and 4 at 2.14 Å) [CTi₆ octahedron, angles 79 to 101°]", "Se": "9 Ti (8 at 2.55 to 2.65 and 1 at 3.04 Å)"}, "lowest_mixture_of_other_formulas": [{"formula": "Ti3CSe", "space_group": "Cmcm", "share_of_atoms": 0.556, "formation_energy_eV_per_atom": -1.017, "structure_is_from": "Alexandria"}, {"formula": "Ti45Se16", "space_group": "C2/m", "share_of_atoms": 0.424, "formation_energy_eV_per_atom": -0.739, "structure_is_from": "the Materials Project"}, {"formula": "Ti", "share_of_atoms": 0.021}], "energy_above_that_mixture_meV_per_atom": 13}, "structure": {"cell": {"a": 10.201, "b": 3.299, "c": 7.927, "beta": 90.65}, "sites": [["Ti", "4i", 0.0455, 0, 0.7382], ["Ti", "4i", 0.3602, 0, 0.5547], ["Ti", "4i", 0.37, 0, 0.9549], ["C", "2a", 0, 0, 0], ["Se", "4i", 0.252, 0, 0.2495]], "relaxed_in": "r²SCAN", "before_relaxation": {"source": "a calculated one from the Alexandria database", "space_group": "C2/m", "cell": {"a": 10.222, "b": 3.313, "c": 7.966, "beta": 90.54}, "sites": [["Ti", "4i", 0.0456, 0, 0.7389], ["Ti", "4i", 0.3618, 0, 0.5541], ["Ti", "4i", 0.3704, 0, 0.9547], ["C", "2a", 0, 0, 0], ["Se", "4i", 0.251, 0, 0.2501]]}}, "notes_on_the_results": {"notes": ["Through its 1 C and 3 Se, Ti1 shares edges with 6 Ti, and corners with 17 Ti (Ti–Se/C–Ti 62 to 180°). Through its 3 Se, Ti2 shares edges with 4 Ti, and corners with 16 Ti (Ti–Se–Ti 62 to 139°). Through its 2 C and 3 Se, Ti3 shares edges with 11 Ti, and corners with 12 Ti (Ti–C/Se–Ti 120 to 180°).", "The relaxed crystal is itself among the listed phases, one from Alexandria.", "No lower state came from starting with parallel or opposed spins. The relaxation ended with a net 0.16 μB in its cell of 9 atoms, which counts as only a trace, so the final run had no spin."]}, "run_times": {"relaxation_and_ground_state": ["The learned potential PET-MAD, first guess at the structure, which DFT may not use (9 atoms): 11 s on 4 vCPUs (AMD EPYC).", "r²SCAN single point, 13 runs: from 12 s (9 atoms, 80 k-points, spin-polarised) to 2.4 min (18 atoms, 144 k-points, spin-polarised, light settings) on 4 vCPUs, summing to 13 min.", "r²SCAN relaxation, 2 runs (9 atoms): 70 s (750 k-points, 4 steps) and 2.0 min (288 k-points, spin-polarised, 6 steps) on 4 vCPUs (Intel Xeon 6975P-C).", "r²SCAN single point with band energies (9 atoms, 324 k-points, bands at 451 k-points): 68 s on 4 vCPUs (Intel Xeon Platinum 8488C).", "Together these used 69 vCPU-minutes."]}}